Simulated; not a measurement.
{"formula": "Na4BaCu3F12", "space_group": "Im-3", "property": "orbital make-up of the electronic states", "method": {"name": "r²SCAN+U (U = 3 eV on Cu), with Löwdin's projections of the states", "program": "our DFT code", "known_error": "In our tests on eleven compounds of Cr to Ni, VASP's U, which acts on other orbitals than our DFT code's, gave the d states 1 to 9 points more of the valence edge, in one made the lowest empty state another band's, and moved the d states' centre up by up to 0.4 eV and the anion's p down by up to 0.6 in the five where those were compared, while another choice of orbitals often changes a share by 10 to 60% of itself."}, "notes": ["Our DFT code projects the states on free atoms' orbitals, made orthogonal by Löwdin's method, and our own script averages over energy, so counts and shares are approximate.", "A shell's centre is the mean energy of the middle 80% of its filled states, over all its element's atoms, and its marks are the means around their 10% and 90% points. Its count includes its share of the bonds, so a formally empty shell has one too.", "What a shell has below the lowest energy that is counted, as in the 2s bands of N, O and F, is left out, so its count can be short.", "Energies are from the valence-band top, and states are counted down to −12 eV, or −17 for Ba 5p. A shell may have gaps between its marks, so its centre is a mean and needn't be a level. Weight in a distant band can pull a mark far out, and the centre too.", "The U lowers the filled states of the shell that it acts on and raises the empty ones, so these figures depend on its size.", "The shares of the highest filled and the lowest empty state are means over any states that are degenerate with them. Those within 0.3 eV can differ, since a flatter band nearby can outweigh that state.", "The rest of the states lies in shells that aren't named, such as most elements' outer s, or in no orbital, as between the atoms. Most metals' empty p shells aren't projected on, so their neighbours' counts and shares take in part of that weight.", "The empty d shell of Ba is projected on for the shares, and not for the counts.", "The d shell of Ba is wide enough to take in part of the neighbours' states, so its weight in the filled states can be too high.", "These states are calculated without spin–orbit coupling, which would split Ba 5p.", "The remaining notes are on the crystal's structure and ground state.", "In our tests on five chlorides and bromides, the gap in r²SCAN with a U was up to 1.5 eV too narrow. We have tested no fluoride, whose gap may be several eV too narrow.", "r²SCAN+U can choose the wrong magnetic order, or give one to a crystal that really has none."], "caution": "The crystal's structure or ground state is in some doubt; see the notes after the results.", "values": {"filled_shells": {"Ba 5p": {"electrons_per_atom": 5.9, "centre_eV": -9.79, "lower_mark_eV": -9.8, "upper_mark_eV": -9.4}, "Cu 3d": {"electrons_per_atom": 9.1, "centre_eV": -2.37, "lower_mark_eV": -4.5, "upper_mark_eV": -0.7}, "F 2p": {"electrons_per_atom": 5.8, "centre_eV": -2.04, "lower_mark_eV": -3.7, "upper_mark_eV": -0.9}}, "shares_within_0.3_eV_of_the_valence_band_top_percent": {"F 2p": 70, "Cu 3d": 28, "Ba 5d": 1, "the rest": 2}, "shares_within_0.3_eV_of_the_conduction_band_bottom_percent": {"Cu 3d": 75, "F 2p": 21, "Ba 5d": 1, "the rest": 3}, "shares_of_the_highest_filled_state_percent": {"F 2p": 70, "Cu 3d": 27, "Ba 5d": 1, "the rest": 2}, "shares_of_the_lowest_empty_state_percent": {"Cu 3d": 75, "F 2p": 21, "Ba 5d": 1, "the rest": 3}, "other_spins_edge_below_the_valence_band_top_eV": 0.56, "other_spins_edge_above_the_conduction_band_bottom_eV": 2.21, "top_and_bottom_have_opposite_spins": true}, "structure": {"cell": {"a": 8.019}, "sites": [["Na", "8c", 0.25, 0.25, 0.25], ["Ba", "2a", 0, 0, 0], ["Cu", "6b", 0, 0.5, 0.5], ["F", "24g", 0, 0.1581, 0.3236]], "relaxed_in": "r²SCAN+U (U = 3 eV on Cu)", "starting_structure": "a calculated one from the Alexandria database"}, "ground_state": {"method": "r²SCAN+U", "program": "our DFT code", "energy_above_hull_meV_per_atom": 31, "magnetic_order": "ferromagnetic", "kind_of_order_is_decided_in_this_method": false}, "notes_on_the_results": {"notes": ["The highest energy at which Ba 5p holds most of the states is −9.75 eV, and the next band begins 4.35 eV above that.", "The remaining notes are on the crystal's structure and ground state.", "Another structure of this formula, one from the Materials Project in space group Ia-3, lies 27 meV per atom below the crystal.", "The magnetic order is undecided, since the lowest states are too close to rank with confidence.", "The electrons with a U may settle in several states, and this is the lowest that a search found in this cell."]}, "run_times": {"this_property": ["Our DFT code, r²SCAN+U single point with density of states, 2 runs (20 atoms, 5×5×5 k-mesh, 10×10×10 k-mesh for the density of states, spin-polarised): 48 to 63 s each on 16 vCPUs (Intel Xeon).", "Of these, the runs added for the analysis of the shells (methods run: r²SCAN+U) used 13 vCPU-minutes.", "Of these, the runs added for the analysis of the band edges (methods run: r²SCAN+U) used 17 vCPU-minutes.", "A calculation may also rest on runs that weren't added for it."]}}